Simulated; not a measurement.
{"formula": "NaBiCu2O4", "space_group": "P4/nmm", "property": "orbital make-up of the electronic states", "method": {"name": "r²SCAN+U (U = 3 eV on Cu), with Löwdin's projections of the states", "program": "our DFT code", "known_error": "In our tests on eleven compounds of Cr to Ni, VASP's U, which acts on other orbitals than our DFT code's, gave the d states 1 to 9 points more of the valence edge, in one made the lowest empty state another band's, and moved the d states' centre up by up to 0.4 eV and the anion's p down by up to 0.6 in the five where those were compared, while another choice of orbitals often changes a share by 10 to 60% of itself."}, "notes": ["Our DFT code projects the states on free atoms' orbitals, made orthogonal by Löwdin's method, and our own script averages over energy, so counts and shares are approximate.", "A shell's centre is the mean energy of the middle 80% of its filled states, over all its element's atoms, and its marks are the means around their 10% and 90% points. Its count includes its share of the bonds, so a formally empty shell has one too.", "What a shell has below the lowest energy that is counted, as in the 2s bands of N, O and F, is left out, so its count can be short.", "Energies are from the valence-band top, and states are counted down to −12 eV, or −17 for Bi 6s. A shell may have gaps between its marks, so its centre is a mean and needn't be a level. Weight in a distant band can pull a mark far out, and the centre too.", "The U lowers the filled states of the shell that it acts on and raises the empty ones, so these figures depend on its size.", "The shares of the highest filled and the lowest empty state are means over any states that are degenerate with them. Those within 0.3 eV can differ, since a flatter band nearby can outweigh that state.", "The rest of the states lies in shells that aren't named, such as most elements' outer s, or in no orbital, as between the atoms. Most metals' empty p shells aren't projected on, so their neighbours' counts and shares take in part of that weight.", "These states are calculated without spin–orbit coupling, which would split Bi 6p.", "The remaining notes are on the crystal's structure and ground state.", "In our tests on ten oxides and oxychlorides of divalent Cu, the gap in r²SCAN with a U missed measured ones by 0.4 eV on average, and was from 1.0 too narrow to 0.4 too wide.", "r²SCAN+U can choose the wrong magnetic order, or give one to a crystal that really has none.", "Where Cu is beyond divalent, the gap and the moments can be false: r²SCAN with a U gave both to LaCuO₃, whose films are paramagnetic metals (Wang et al., arXiv:2504.07369, 2025)."], "caution": "The crystal's structure or ground state is in some doubt; see the notes after the results.", "structure": {"origin_choice": 2, "cell": {"a": 7.338, "c": 4.136}, "sites": [["Na", "2a", 0.75, 0.25, 0], ["Bi", "2c", 0.25, 0.25, 0.0743], ["Cu", "4e", 0, 0, 0.5], ["O", "8i", 0.25, 0.505, 0.3394]], "relaxed_in": "r²SCAN+U (U = 3 eV on Cu)", "starting_structure": "a calculated one, made by putting other elements into a structure from the Materials Project or the Crystallography Open Database and relaxing it with the learned potential PET-OMat"}, "values": {"filled_shells": {"Bi 6s": {"electrons_per_atom": 1.6, "centre_eV": -8.7, "lower_mark_eV": -9.7, "upper_mark_eV": -2.0}, "Bi 6p": {"electrons_per_atom": 1.6, "centre_eV": -3.42, "lower_mark_eV": -5.6, "upper_mark_eV": -1.1}, "Cu 3d": {"electrons_per_atom": 9.2, "centre_eV": -3.91, "lower_mark_eV": -5.7, "upper_mark_eV": -2.0}, "O 2p": {"electrons_per_atom": 5.1, "centre_eV": -2.87, "lower_mark_eV": -5.6, "upper_mark_eV": -0.9}}, "shares_within_0.3_eV_of_the_valence_band_top_percent": {"O 2p": 72, "Cu 3d": 23, "Bi 6p": 1, "the rest": 4}, "shares_within_0.3_eV_of_the_conduction_band_bottom_percent": {"Cu 3d": 60, "O 2p": 23, "Bi 6p": 6, "the rest": 12}, "shares_of_the_highest_filled_state_percent": {"O 2p": 77, "Cu 3d": 20, "the rest": 3}, "shares_of_the_lowest_empty_state_percent": {"Cu 3d": 61, "O 2p": 18, "Bi 6p": 7, "the rest": 14}}, "ground_state": {"method": "r²SCAN+U", "program": "our DFT code", "energy_above_hull_meV_per_atom": 37, "magnetic_order": "antiferromagnetic"}, "notes_on_the_results": {"notes": ["The remaining notes are on the crystal's structure and ground state.", "The electrons with a U may settle in several states, and this is the lowest that a search found in this cell."]}, "run_times": {"this_property": ["Our DFT code, r²SCAN+U single point with density of states (32 atoms, 48 k-points, 448-point k-mesh for the density of states, spin-polarised): 77 s on 16 vCPUs (Intel Xeon)."]}}